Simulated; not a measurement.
{"formula": "KNaSO4", "space_group": "P-3m1", "property": "orbital make-up of the electronic states", "method": {"name": "r²SCAN, with Löwdin's projections of the states", "program": "our DFT code", "known_error": "In our tests on 61 crystals, our DFT code and VASP agreed within 0.05 eV on a centre and 1 point on a share nine times in ten, but another choice of orbitals often changes a share by 10 to 60% of itself, and typically moves a centre by 0.1 eV, or by 0.3 for an early metal's d and 0.7 for a metal's p."}, "notes": ["Our DFT code projects the states on free atoms' orbitals, made orthogonal by Löwdin's method, and our own script averages over energy, so counts and shares are approximate.", "A shell's centre is the mean energy of the middle 80% of its filled states, over all its element's atoms, and its marks are the means around their 10% and 90% points. Its count includes its share of the bonds, so a formally empty shell has one too.", "What a shell has below the lowest energy that is counted, as in the 2s bands of N, O and F, is left out, so its count can be short.", "Energies are from the valence-band top, and states are counted down to −12 eV, or −17 for K 3p. A shell may have gaps between its marks, so its centre is a mean and needn't be a level. Weight in a distant band can pull a mark far out, and the centre too.", "The shares of the highest filled and the lowest empty state are means over any states that are degenerate with them. Those within 0.3 eV can differ, since a flatter band nearby can outweigh that state.", "The remaining notes are on the crystal's structure and ground state.", "A real form can lie above another if it is made at high pressure or temperature. DFT can also misrank two forms, as r²SCAN puts rutile above anatase, and hcp Co above bcc.", "The gap in r²SCAN is typically 20 to 30% too narrow, by our tests."], "caution": "Some of these results are doubtful; see the notes after them.", "structure": {"cell": {"a": 5.584, "c": 7.15}, "sites": [["K", "2d", "1/3", "2/3", 0.1629], ["Na", "1a", 0, 0, 0], ["Na", "1b", 0, 0, 0.5], ["S", "2d", "1/3", "2/3", 0.7175], ["O", "2d", "1/3", "2/3", 0.5139], ["O", "6i", 0.1888, 0.8112, 0.7912]], "relaxed_in": "r²SCAN", "starting_structure": "a calculated one from the Materials Project"}, "values": {"filled_shells": {"K 3p": {"electrons_per_atom": 6.0, "centre_eV": -11.01, "lower_mark_eV": -11.1, "upper_mark_eV": -10.8}, "S 3p": {"electrons_per_atom": 1.2, "centre_eV": -5.74, "lower_mark_eV": -6.1, "upper_mark_eV": -4.2}, "O 2p": {"electrons_per_atom": 5.0, "centre_eV": -2.46, "lower_mark_eV": -6.3, "upper_mark_eV": -0.2}}, "shares_within_0.3_eV_of_the_valence_band_top_percent": {"O 2p": 99, "the rest": 1}, "shares_within_0.3_eV_of_the_conduction_band_bottom_percent": {"O 2p": 3, "the rest": 97}, "shares_of_the_highest_filled_state_percent": {"O 2p": 99, "the rest": 1}, "shares_of_the_lowest_empty_state_percent": {"O 2p": 1, "the rest": 99}}, "ground_state": {"method": "r²SCAN", "program": "our DFT code", "energy_above_hull_meV_per_atom": 34, "magnetic_order": "none"}, "notes_on_the_results": {"notes": ["The highest energy at which K 3p holds most of the states is −10.91 eV, and the next band begins 2.10 eV above that.", "The rest of the states lies in shells that aren't named, such as most elements' outer s, or in no orbital, as between the atoms. At the conduction-band bottom it is so large that the named shells are a poor description. Most metals' empty p shells aren't projected on, so their neighbours' counts and shares take in part of that weight.", "The remaining notes are on the crystal's structure and ground state.", "Another structure of this formula, one from the Materials Project in space group P3m1, lies 20 meV per atom below the crystal."]}, "run_times": {"this_property": ["Our DFT code, r²SCAN single point with density of states (14 atoms, 100 k-points, 1,152-point k-mesh for the density of states): 11 s on 16 vCPUs (AMD EPYC)."]}}